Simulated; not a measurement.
{"formula": "Fe2As3", "space_group": "R-3c", "property": "plasma frequency and Fermi velocity", "method": {"name": "r²SCAN", "program": "The DFT code and BoltzTraP2 26.3.1", "known_error": "In our tests on 28 metals, its plasma frequencies missed the measured ones by 13% in the median and were mostly too high, most of all in the magnets Fe and FeSn, at 1.7 and 2.6 times the measured."}, "notes": ["BoltzTraP2 interpolated the bands from 604 irreducible k-points. The sums over the Fermi surface are at 300 K, without spin–orbit coupling. The plasma frequency is Drude's, unscreened. All electrons are taken to have one mean free path λ, which isn't calculated. Correlations that make electrons heavier are left out.", "These are the figures of the magnetic order that is given, and can change much with that order.", "The remaining notes are on the crystal's structure and ground state.", "r²SCAN puts the magnetic metals Cr, Fe and Co too low in energy beside many of their compounds, so one that has been made can seem unstable, most of all where that element is among its competing phases.", "r²SCAN can give a metal moments that are too large, or that the real one lacks, and can choose the wrong order."], "caution": "Some of these results are doubtful; see the notes after them.", "structure": {"cell": {"a": 5.979, "c": 15.41}, "sites": [["Fe", "12c", 0, 0, 0.1644], ["As", "18e", 0.3426, 0, 0.25]], "relaxed_in": "r²SCAN", "starting_structure": "a guess, made by putting other elements into a known structure and scaling its cell"}, "values": {"plasma_frequency_eV": 0.98, "rms_fermi_velocity_1e5_m_per_s": 2.3, "resistivity_times_mean_free_path_1e-16_ohm_m2": 137, "lowest_plasma_frequency_eV": 0.88, "highest_plasma_frequency_eV": 1.16, "resistivity_times_mean_free_path_along_best_axis_1e-16_ohm_m2": 118, "resistivity_times_mean_free_path_along_worst_axis_1e-16_ohm_m2": 149}, "ground_state": {"method": "r²SCAN", "program": "dft", "energy_above_hull_meV_per_atom": 110, "magnetic_order": "antiferromagnetic"}, "notes_on_the_results": {"notes": ["The plasma frequency is 0.88 eV in the ab plane and 1.16 along c, with a root mean square of 0.98. On their own k-mesh, these sums have 0.11 states per eV and atom at the Fermi level.", "The resistivity times λ is 149 × 10⁻¹⁶ Ω m² in the ab plane and 118 along c, with a harmonic mean of 137.", "In this method it has few carriers, whose number rests on a slight overlap of the bands, so these figures are only rough."]}, "run_times": {"this_property": ["r²SCAN single point with band energies, 5 runs (10 atoms, 9×9×9 k-mesh, spin-polarised): from 21 s (bands at 78 k-points) to 57 s (bands at 320 k-points) on 16 vCPUs, summing to 3.0 min.", "BoltzTraP2, band interpolation and Boltzmann transport, 3 runs (10 atoms, 8 bands): from 6 s (78 irreducible k-points) to 8 s (604 irreducible k-points) on 4 vCPUs (AMD EPYC), summing to 20 s.", "Together these used 50 vCPU-minutes."]}}